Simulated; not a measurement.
{"formula": "La2Ir3AuSb4", "space_group": "P-4m2", "property": "Mössbauer parameters", "of": {"nucleus": "197Au"}, "method": {"name": "r²SCAN", "program": "dft", "known_error": "Those of linear gold(I) were 11 to 38% too small, and those of square-planar gold(III) up to 1.9 mm/s off, most of all where the measured one is near zero."}, "notes": ["Spin–orbit coupling is left out, which can move the gradients at and beside Ir, Au and Sb. In our tests it moved some heavy elements' by next to nothing, and Bi's in Bi₂Se₃ by over half."], "structure": {"cell": {"a": 4.659, "c": 10.386}, "sites": [["La", "2g", 0, 0.5, 0.2478], ["Ir", "1a", 0, 0, 0], ["Ir", "2g", 0, 0.5, 0.6153], ["Au", "1b", 0.5, 0.5, 0], ["Sb", "1c", 0.5, 0.5, 0.5], ["Sb", "1d", 0, 0, 0.5], ["Sb", "2g", 0, 0.5, 0.8643]], "relaxed_in": "r²SCAN", "starting_structure": "a calculated one from the Alexandria database"}, "values": {"sites": {"Au": {"isomer_shift_mm_per_s": null, "quadrupole_splitting_mm_per_s": -1.04, "Vzz_1e21_V_per_m2": -9.79, "asymmetry": 0, "Vzz_axis": "along c"}}}, "ground_state": {"method": "r²SCAN", "program": "dft", "energy_above_hull_meV_per_atom": 60, "magnetic_order": "none"}, "notes_on_the_results": {"notes": ["The parameters are for atoms at rest. Velocities are for the γ ray of 77.3 keV. The splitting has the sign of eQVzz, for the ground level's tabulated quadrupole moment Q of +547 mb (Stone, IAEA, INDC(NDS)-0833, 2021).", "At Au the isomer shift comes out as +1.48 mm/s.", "By Löwdin's projections in the DFT code, Au's d orbitals hold 9.64 electrons, and dxy + dx²−y² − (dxz + dyz)/2 − dz² is +0.02, with z along the axis of Vzz. These counts move charge from anions to cations, so they compare only between sites with like neighbours, and to about 0.03 electron. A positive imbalance makes Vzz more positive, but uneven p orbitals, which aren't counted, often outweigh it.", "The isomer shift is against a source in Pt, from the density at the nucleus by a straight line that is fitted to the measured shifts of 12 sites. It misses those by nearly a fifth of their range, so the shift isn't given as a value."]}, "run_times": {"this_property": ["r²SCAN single point with electric field gradients (10 atoms, 1,800 k-points): 76 s on 4 vCPUs (AMD EPYC).", "r²SCAN single point with electric field gradients on a coarser k-mesh as a check (10 atoms, 784 k-points): 96 s on 4 vCPUs (Intel Xeon).", "r²SCAN single point (10 atoms, 384 k-points): 34 s on 4 vCPUs (AMD EPYC).", "Together these used 14 vCPU-minutes."]}}